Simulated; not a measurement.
{"formula": "La3RhPdPtSn3", "space_group": "P-6", "property": "Bader charges", "method": {"name": "r²SCAN, with Bader's analysis of the density", "program": "our DFT code", "known_error": "In our tests on over 100 crystals, our DFT code's and VASP's mean charges of an element differed by 0.01 e in the median, and by about 0.3 e at most, in perchlorates, where our DFT code's match a calculation with all the electrons."}, "notes": ["A Bader charge is not an oxidation state: in a salt it's usually smaller, and in an alloy it also counts how the atoms share the space.", "Our own script averages the atoms' charges, and gives any maximum of the density on a bond between two like atoms of a non-metal or metalloid to those atoms.", "Electrons between the atoms, as in an electride, count as an atom's unless the density has a maximum there.", "The values leave out spin–orbit coupling."], "values": {"mean_charges_e": {"La": 1.48, "Rh": -1.06, "Pd": -1.17, "Pt": -1.58, "Sn": -0.21}, "mean_basin_volumes_Å3": {"La": 21.7, "Rh": 21.6, "Pd": 24.9, "Pt": 27.5, "Sn": 24.6}}, "structure": {"cell": {"a": 7.665, "c": 4.186}, "sites": [["La", "3j", 0.4159, 0.0034, 0], ["Rh", "1a", 0, 0, 0], ["Pd", "1d", "1/3", "2/3", 0.5], ["Pt", "1f", "2/3", "1/3", 0.5], ["Sn", "3k", 0.0029, 0.7586, 0.5]], "relaxed_in": "r²SCAN", "starting_structure": "a calculated one from the Open Quantum Materials Database"}, "ground_state": {"method": "r²SCAN", "program": "our DFT code", "energy_above_hull_meV_per_atom": 0, "magnetic_order": "none"}, "run_times": {"this_property": ["Our DFT code, r²SCAN single point with Bader charges (9 atoms, 588 k-points): 51 s on 4 vCPUs (AMD EPYC)."]}}